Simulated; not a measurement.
{"formula": "K3ErSi3O8(OH)2", "space_group": "Pnma", "property": "point defect", "of": {"defect": "N on O's site", "site": ["O", "8d", 0.1305, 0.0166, 0.9133]}, "method": {"name": "r²SCAN supercell at one k-point, searched from several starting structures in PBEsol, corrected for its size, and set against HSE06's band edges", "program": "VASP 6.6.1, with our DFT code for the band edges and the permittivity, and pydefect 0.10.1 for the correction", "known_error": "Twenty-four acceptors' levels were 0.26 eV from measured ones on average, and mostly too deep; formation energies were 0.5 eV off for Schottky and Frenkel pairs, nearly all in halides, and a like calculation of neutral oxygen vacancies was 0.8 eV off."}, "notes": ["Only the nearest neighbours are listed, so longer bonds may be left out.", "The remaining notes are on the crystal's structure and ground state.", "Er is calculated as trivalent, with its 4f electrons held in the core, so their moment and levels are left out. Its PAW file is pslibrary's, regenerated with an added f projector that was set by agreement with VASP.", "The gap in r²SCAN is usually too narrow, but the 4f levels that are left out, above all Pr's and Tb's, can really lie inside a wide gap, and make the real one narrower still."], "caution": "Some of these results are doubtful; see the notes after them.", "values": {"stable_charges": null, "transition_levels": null, "formation_energy_with_fermi_level_at_valence_band_top_eV": null, "formation_energy_with_fermi_level_in_mid_gap_eV": null}, "structure": {"cell": {"a": 13.141, "b": 13.466, "c": 5.846}, "sites": [["K", "4c", 0.1273, 0.25, 0.0815], ["K", "8d", 0.1379, 0.0151, 0.4135], ["Er", "4c", 0.4596, 0.25, 0.9135], ["H", "8d", 0.0713, 0.0619, 0.8859], ["Si", "4c", 0.2474, 0.25, 0.5853], ["Si", "8d", 0.0986, 0.6035, 0.9126], ["O", "4c", 0.1261, 0.25, 0.5756], ["O", "4c", 0.2962, 0.25, 0.8351], ["O", "8d", 0.0313, 0.6307, 0.1354], ["O", "8d", 0.0429, 0.6305, 0.6765], ["O", "8d", 0.1305, 0.0166, 0.9133], ["O", "8d", 0.2128, 0.6532, 0.9336]], "relaxed_in": "r²SCAN", "starting_structure": "a calculated one from the Materials Project"}, "ground_state": {"method": "r²SCAN", "program": "our DFT code", "energy_above_hull_meV_per_atom": 0, "magnetic_order_without_4f_moments": "none"}, "notes_on_the_results": {"notes": ["Charges from +3 to −1 were calculated, in a supercell of 152 atoms whose images lie 11.7 Å apart. There, at one mean-value k-point, away from Γ, VASP relaxed 18 defect structures with PBEsol, and then, with r²SCAN, the best at each charge that the defect held. A relaxation stops, often at its first step in the second functional, once it is predicted to gain under 4 meV more in the first or 8 meV in the second, and that gain is counted. One that runs out of steps may have up to 50 meV left. The size correction (after Kumagai and Oba) uses a static permittivity of 6.5 to 12.2 by axis. Of three sites it is on the one that is lowest at a charge of −1, by 0.06 and 1.10 eV in PBEsol. Its other charges were started only there, and on another site its levels may differ. Of the six sites that O has, only three were calculated.", "The band edges are HSE06's, by our DFT code, 6.5 eV apart. Aligned by the mean electrostatic potential, HSE06's valence-band top lies 0.81 eV below r²SCAN's, and its conduction-band bottom 0.24 eV above r²SCAN's, whose gap is 5.49 eV with the supercell's settings. The 4f electrons of Er are held in the core, so any band edge, level or trapping that they would bring is left out. Unless it is said below, a deep level stays put while those edges move, so its depth changes by that edge's shift.", "The defect's levels aren't settled, since at a charge of +3 a run didn't finish or didn't settle.", "The study goes on without counting those runs of the defect, so none of the numbers below is settled. As the Fermi level rises through the gap, the defect's charge goes from +2 to +1, then 0, then −1. (+2/+1) lies 0.72 eV above the valence-band top and 5.81 eV below the conduction-band bottom. (+1/0) lies 2.23 eV above the valence-band top and 4.30 eV below the conduction-band bottom. (0/−1) lies 2.96 eV above the valence-band top and 3.57 eV below the conduction-band bottom. A missing state could only deepen the acceptor level.", "At a charge of −1, it has 1 H at 1.01 Å and 1 Si at 1.68 Å, where O had 1 H at 1.00 Å and 1 Si at 1.67 Å. At a charge of 0, with one unpaired electron and 80% of the atoms' spin on one N, it has 1 H at 1.04 Å and 1 Si at 1.77 Å, where O had 1 H at 1.00 Å and 1 Si at 1.67 Å. At a charge of +1, it has 1 H at 1.02 Å and 1 Si at 1.82 Å, where O had 1 H at 1.00 Å and 1 Si at 1.67 Å, and lies 0.7 Å off the site, and one H atom has moved 0.9 Å off its site. At a charge of +2, with one unpaired electron and 82% of the atoms' spin on one N and one O, it has 1 H at 1.06 Å, where O had 1 H at 1.00 Å and 1 Si at 1.67 Å (of which 1 Si is now 1.93 Å away), and lies 0.9 Å off the site, and one H atom has moved 1.0 Å off its site.", "Formation energy, not settled: 3.30 eV with the Fermi level in mid-gap (0.65 eV at the valence-band top and 0.03 eV at the conduction-band bottom), under the conditions of growth that favour the defect most, with chemical potentials, counted from the elements at 0 K, of −1.03 eV for N and −2.27 eV for O, in equilibrium with H₂ gas at 1000 K and 1 bar, N₂ gas at 1000 K and 1 bar and solid K₃ErSi₃O₉ from OQMD.", "At a charge of 0 the defect can capture an electron from the conduction-band bottom, which frees 3.57 eV. Its luminescence isn't settled, since its levels aren't, so these numbers are only for information. The atoms then move, by 3.0 amu^½ Å in mass-weighted distance, and give 1.33 eV to phonons, so the emission peaks at 2.24 eV. Of that relaxation, 0.42 eV is the correction for the cell's size, mostly for the ions' polarisation beyond it. The motion and its forces are only those within the cell. By the forces that set off that motion, the phonons' mean energy is 90 meV, and so the Huang–Rhys factor is 15. That makes the band 0.82 eV wide at half its height in the cold, and 0.84 eV at 300 K. The two states' parabolas cross 0.94 eV up, which is the classical barrier to capture without light. Any error in HSE06's gap passes into these energies.", "At a charge of +3 at least one starting structure didn't settle, or rearranged the whole cell, and is left out."]}, "run_times": {"this_property": ["Our DFT code, r²SCAN single point (76 atoms, 8 k-points): 34 s on 4 vCPUs (AMD EPYC).", "Our DFT code, HSE06 single point (76 atoms, 6 k-points): 3.7 min on 32 vCPUs (AMD EPYC).", "Our DFT code, r²SCAN single point with band energies (76 atoms, 45 k-points, bands at 4 k-points): 25 s on 16 vCPUs (AMD EPYC).", "Our DFT code, r²SCAN DFPT Γ-point phonons, permittivity and Born charges with their ground state (76 atoms, 8 k-points): 67 min on 16 vCPUs (AMD EPYC).", "pydefect, finite-size charge corrections, 21 runs: 2 to 4 s each on 4 vCPUs, summing to 55 s.", "Its runs, timed or not, include those on the perfect crystal, and any on an element, but not those behind its hull of competing phases."]}}